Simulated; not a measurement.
{"formula": "La5Fe2B6", "space_group": "R-3m", "property": "Bader charges", "method": {"name": "r²SCAN, with Bader's analysis of the density", "program": "our DFT code", "known_error": "In our tests on over 100 crystals, our DFT code's and VASP's mean charges of an element differed by 0.01 e in the median, and by about 0.3 e at most, in perchlorates, where our DFT code's match a calculation with all the electrons."}, "notes": ["Sites are numbered by element in the order of the structure's list, and are given only where an element's atoms differ by 0.05 e or more.", "A Bader charge is not an oxidation state: in a salt it's usually smaller, and in an alloy it also counts how the atoms share the space.", "Our own script averages the atoms' charges, and gives any maximum of the density on a bond between two like atoms of a non-metal or metalloid to those atoms.", "Electrons between the atoms, as in an electride, count as an atom's unless the density has a maximum there.", "The remaining notes are on the crystal's structure and ground state.", "r²SCAN puts the magnetic metals Cr, Fe and Co too low in energy beside many of their compounds, so one that has been made can seem unstable, most of all where that element is among its competing phases.", "r²SCAN can give a metal moments that are too large, or that the real one lacks, and can choose the wrong order."], "structure": {"cell": {"a": 5.454, "c": 26.395}, "sites": [["La", "3a", 0, 0, 0], ["La", "6c", 0, 0, 0.248], ["La", "6c", 0, 0, 0.4199], ["Fe", "6c", 0, 0, 0.1221], ["B", "18g", 0.3334, 0, 0.5]], "relaxed_in": "r²SCAN", "starting_structure": "a calculated one, made by putting other elements into a structure from the Materials Project or the Crystallography Open Database and relaxing it with the learned potential PET-OMat"}, "values": {"mean_charges_e": {"La": 0.75, "Fe": -0.29, "B": -0.53}, "charges_of_unlike_sites_e": {"La1": 0.14, "La2": 0.91, "La3": 0.91}, "mean_basin_volumes_Å3": {"La": 28.3, "Fe": 16.3, "B": 8.8}}, "ground_state": {"method": "r²SCAN", "program": "our DFT code", "energy_above_hull_meV_per_atom": 21, "magnetic_order": "antiferromagnetic"}, "run_times": {"this_property": ["Our DFT code, r²SCAN single point with Bader charges (26 atoms, 256 k-points, spin-polarised): 83 s on 16 vCPUs (AMD EPYC)."]}}